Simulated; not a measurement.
{"formula": "Ca2Au3Ga5", "space_group": "Ibam", "property": "Mössbauer parameters", "of": {"nucleus": "197Au"}, "method": {"name": "r²SCAN", "program": "dft", "known_error": "Those of linear gold(I) were 11 to 38% too small, and those of square-planar gold(III) up to 1.9 mm/s off, most of all where the measured one is near zero."}, "notes": ["Spin–orbit coupling is left out, which can move the gradients at and beside Au. In our tests it moved some heavy elements' by next to nothing, and Bi's in Bi₂Se₃ by over half.", "The line was fitted to shifts from −1.47 to +2.45 mm/s, so one outside that range may be further off."], "caution": "Some of these results are doubtful; see the notes after them.", "values": {"sites": {"Au1": {"isomer_shift_mm_per_s": null, "quadrupole_splitting_mm_per_s": 0.29, "Vzz_1e21_V_per_m2": 2.64, "asymmetry": 0.49, "Vzz_axis": "along b"}, "Au2": {"isomer_shift_mm_per_s": null, "quadrupole_splitting_mm_per_s": -0.76, "Vzz_1e21_V_per_m2": -7.14, "asymmetry": 0.15, "Vzz_axis": "towards a neighbouring Ga"}}}, "structure": {"cell": {"a": 11.044, "b": 11.96, "c": 6.052}, "sites": [["Ca", "8j", 0.2524, 0.1249, 0], ["Au", "4a", 0, 0, 0.25], ["Au", "8j", 0.1353, 0.3737, 0], ["Ga", "4b", 0.5, 0, 0.25], ["Ga", "8g", 0, 0.2462, 0.25], ["Ga", "8j", 0.138, 0.8763, 0]], "relaxed_in": "r²SCAN", "starting_structure": "a calculated one from the Alexandria database"}, "ground_state": {"method": "r²SCAN", "program": "dft", "energy_above_hull_meV_per_atom": 0, "magnetic_order": "none"}, "notes_on_the_results": {"notes": ["The parameters are for atoms at rest. Velocities are for the γ ray of 77.3 keV. The splitting has the sign of eQVzz, for the ground level's tabulated quadrupole moment Q of +547 mb (Stone, IAEA, INDC(NDS)-0833, 2021). A site's number counts its element's sites in the structure's order.", "At Au1 the isomer shift comes out as +2.77 mm/s.", "At Au1, a coarser mesh of k-points changes the quadrupole splitting by 0.03 mm/s.", "At Au2 the isomer shift comes out as +4.59 mm/s.", "At Au2, a coarser mesh of k-points changes the quadrupole splitting by 0.08 mm/s.", "By Löwdin's projections in the DFT code, Au1's d orbitals hold 9.59 electrons, and dxy + dx²−y² − (dxz + dyz)/2 − dz² is +0.02, with z along the axis of Vzz; Au2's d orbitals hold 9.56 electrons, and dxy + dx²−y² − (dxz + dyz)/2 − dz² is +0.01, with z along the axis of Vzz. These counts move charge from anions to cations, so they compare only between sites with like neighbours, and to about 0.03 electron. A positive imbalance makes Vzz more positive, but uneven p orbitals, which aren't counted, often outweigh it.", "The isomer shift is against a source in Pt, from the density at the nucleus by a straight line that is fitted to the measured shifts of 12 sites. It misses those by nearly a fifth of their range, so the shift isn't given as a value."]}, "run_times": {"this_property": ["r²SCAN single point with electric field gradients (20 atoms, 540 k-points): 50 s on 16 vCPUs (Intel Xeon).", "r²SCAN single point with electric field gradients on a coarser k-mesh as a check (20 atoms, 256 k-points): 2.0 min on 4 vCPUs (Intel Xeon).", "r²SCAN single point (20 atoms, 256 k-points): 23 s on 16 vCPUs (AMD EPYC).", "Together these used 27 vCPU-minutes."]}}